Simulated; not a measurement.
{"formula": "GaAl3P4", "space_group": "P-43m", "property": "a dopant's or impurity's charge states, levels and formation energy", "of": {"defect": "Nb on Al's site"}, "series": ["Guests on Al's site in GaAl3P4 (P-43m)", "Nb on Al's site in different crystals"], "results": {"r²SCAN": {"method": {"name": "r²SCAN supercell at one k-point, searched from several starting structures in PBEsol, corrected for its size, and set against HSE06's band edges, with the energies of the states that are stable or nearly so from a larger supercell of 96 atoms", "program": "VASP 6.6.1 for the supercells and the alignment of the band edges, and our DFT code for the host's permittivities, gap in HSE06 and competing phases, with our own scripts for the search, the relaxations and the size correction", "known_error": "As it's run here, against 33 measured levels of 4d and 5d metals on a site (21 in Si or Ge), this method was 0.18 eV off on average, or 14% of the gap (35% at worst), and mostly too high, where guessing mid-gap is 26% off. Any that it didn't find in the gap (5) count as at its edge. That passed our mark. The tests of the method as it's run here weren't blind: the calculation, and our rules for which values count, were refined after results on those cases had been seen, though nothing was fitted to them. Formation energies were checked only for 8 interstitial 3d metals in Si, and were 0.43 eV (16%) from measured ones on average, and mostly too low.", "formation_energies": "They are VASP's, all shifted by under 0.01 eV, which is our DFT code's difference from it on single points at a charge of 0, each with its own elements. That is because VASP's PAW files here are lighter."}, "values": {"host_band_gap_in_HSE06_eV": 2.31, "stable_charges": [2, 1, 0], "transition_levels": [{"charges": "+2/+1", "above_valence_band_eV": 0.4, "below_conduction_band_eV": 1.9}, {"charges": "+1/0", "above_valence_band_eV": 1.02, "below_conduction_band_eV": 1.28}], "formation_energy_with_fermi_level_at_valence_band_top_eV": {"+2": 1.37, "+1": 1.77, "0": 2.79, "-1": 5.23, "-2": 8.15}, "formation_energy_with_fermi_level_in_mid_gap_eV": 2.79, "growth_for_these_energies": {"favours_the_defect": "most", "chemical_potentials_from_elements_at_0_K_eV": {"Nb": -2.11, "Al": -1.4}, "in_equilibrium_with": ["solid AlP from the Materials Project", "solid NbP from the Materials Project"]}, "unpaired_electrons": {"+2": 0, "+1": 1, "0": 2}, "capture_of_a_carrier": {"charge_before": 1, "captures": "electron", "zero_phonon_line_eV": 1.28, "relaxation_energy_eV": 0.14, "mean_phonon_energy_meV": 43, "huang_rhys_factor": 3.2, "classical_barrier_to_nonradiative_capture_eV": 2.38, "emission_peak_if_radiative_eV": 1.14, "emission_width_at_300_K_eV": 0.22}}, "bader_charges": {"method": "Bader's partition of r²SCAN's density in our DFT code, on VASP's structures and spins, in units of e. They are usually much smaller than formal charges.", "by_the_cell's_charge": {"+2": {"guest": 1.62, "atom_that_it_replaces": 2.21, "nearest_neighbours": [{"element": "P", "count": 4, "mean_charge": -1.5, "in_the_perfect_crystal": -1.89}]}, "+1": {"guest": 1.51, "atom_that_it_replaces": 2.21, "nearest_neighbours": [{"element": "P", "count": 4, "mean_charge": -1.58, "in_the_perfect_crystal": -1.89}]}, "0": {"guest": 1.34, "atom_that_it_replaces": 2.21, "nearest_neighbours": [{"element": "P", "count": 4, "mean_charge": -1.66, "in_the_perfect_crystal": -1.89}]}}}, "second_code": {"method": "Our DFT code repeated the stable states in r²SCAN as single points on VASP's structures and spins, with its own PAW files and its own energies of the elements. It then searched each for a lower electronic state, with the spin free and the atoms held. The structures, the band edges, any change in a larger supercell and any hydrogen-like estimate are taken from the first calculation, so those aren't checked.", "levels_above_valence_band": {"(+2/+1)": {"VASP_eV": 0.4, "dft_eV": 0.41, "difference_as_percent_of_the_gap": 0.2}, "(+1/0)": {"VASP_eV": 1.02, "dft_eV": 1.02, "difference_as_percent_of_the_gap": 0.0}}, "formation_energy_from_the_elements_in_mid_gap": {"VASP_eV": 2.08, "dft_eV": 2.08, "difference_as_percent": -0.1}, "search_by_charge": {"+2": "It found no state more than 0.05 eV lower.", "+1": "It found no state more than 0.05 eV lower.", "0": "It found no state more than 0.05 eV lower."}}, "g0w0": {"method": "Our DFT code ran G₀W₀ from r²SCAN, without spin–orbit coupling, on the host's own cell, with a k-mesh of 3×3×3, and on the defect's closed shells, with the supercell's 48 sites and one k-point. A closed shell's quasiparticle gives the level with the atoms held, and our own code corrects that for the cell's size, taking its charge as a point. VASP's energy of the relaxation that follows is added where an electron leaves, and subtracted where one arrives. A level that takes several electrons at once is the mean of its steps. These levels weren't converged in the cell's size or checked against measurements, and a d or f level can depend strongly on the functional from which G₀W₀ starts.", "host's_gap_eV": 2.62, "levels": {"(+2/+1)": {"r²SCAN's_level_as_percent_of_HSE06's_gap": 17, "G₀W₀'s_level_above_its_valence_band_eV": 0.57, "as_percent_of_its_gap": 22, "steps": [{"from_charge": 2, "to_charge": 1, "G₀W₀'s_level_with_the_atoms_held_eV": 0.69, "r²SCAN's_relaxation_energy_eV": 0.14, "change_in_a_larger_supercell_eV": 0.02}]}}}}, "HSE06": {"method": {"name": "HSE06 supercell at one k-point, with the atoms relaxed from where r²SCAN left them after a search in PBEsol, and corrected for its size, with r²SCAN's changes of energy in a larger supercell of 96 atoms", "program": "Our DFT code, after the semilocal runs in VASP 6.6.1, with our own scripts for the search, the relaxations and the size correction", "known_error": "As it's run here, against 33 measured levels of 4d and 5d metals on a site (21 in Si or Ge), this method was 0.12 eV off on average, or 10% of the gap (32% at worst), and mostly too high, where guessing mid-gap is 26% off. Any that it didn't find in the gap (6) count as at its edge. That passed our mark. The tests of the method as it's run here weren't blind: the calculation, and our rules for which values count, were refined after results on those cases had been seen, though nothing was fitted to them."}, "values": {"host_band_gap_eV": 2.31, "stable_charges": [2, 1, 0], "transition_levels": [{"charges": "+2/+1", "above_valence_band_eV": 0.26, "below_conduction_band_eV": 2.05}, {"charges": "+1/0", "above_valence_band_eV": 0.94, "below_conduction_band_eV": 1.37}], "capture_of_a_carrier": {"charge_before": 1, "captures": "electron", "zero_phonon_line_eV": 1.37, "relaxation_energy_eV": 0.17, "mean_phonon_energy_meV": 45, "huang_rhys_factor": 3.7, "classical_barrier_to_nonradiative_capture_eV": 2.18, "emission_peak_if_radiative_eV": 1.2, "emission_width_at_300_K_eV": 0.24}}}, "DD-RSH-CAM": {"method": {"name": "DD-RSH-CAM supercell at one k-point, with the atoms relaxed from where r²SCAN left them after a search in PBEsol, and corrected for its size, with r²SCAN's changes of energy in a larger supercell of 96 atoms", "program": "Our DFT code, after the semilocal runs in VASP 6.6.1, with our own scripts for the search, the relaxations and the size correction", "known_error": "As it's run here, against 31 measured levels of 4d and 5d metals on a site (21 in Si or Ge), this method was 0.17 eV off on average, or 13% of the gap (32% at worst), and mostly too high, where guessing mid-gap is 25% off. Any that it didn't find in the gap (6) count as at its edge. That passed our mark. It gave no value for 2 more. The tests of the method as it's run here weren't blind: the calculation, and our rules for which values count, were refined after results on those cases had been seen, though nothing was fitted to them."}, "values": {"host_band_gap_eV": 2.46, "stable_charges": [2, 1, 0], "transition_levels": [{"charges": "+2/+1", "above_valence_band_eV": 0.34, "below_conduction_band_eV": 2.12}, {"charges": "+1/0", "above_valence_band_eV": 0.97, "below_conduction_band_eV": 1.49}], "capture_of_a_carrier": {"charge_before": 1, "captures": "electron", "zero_phonon_line_eV": 1.49, "relaxation_energy_eV": 0.17, "mean_phonon_energy_meV": 45, "huang_rhys_factor": 3.8, "classical_barrier_to_nonradiative_capture_eV": 2.54, "emission_peak_if_radiative_eV": 1.32, "emission_width_at_300_K_eV": 0.25}}}}, "agreement": "The functionals r²SCAN, HSE06 and DD-RSH-CAM agree that this defect can turn positive (a donor level), and that it is stable at a charge of +2, +1 and 0. A level counts here however deep it is, and needn't dope the crystal. Of the levels that can be compared, (+2/+1) differs most: r²SCAN, HSE06 and DD-RSH-CAM put it 17%, 11% and 14% of the way up their gaps, and differ by 6% of the gap. These results aren't independent: the hybrids start from r²SCAN's structures and spins, or from each other's, and try no other charge, and r²SCAN takes HSE06's band edges.", "formation_energy_from_the_elements_in_mid_gap": {"about": "The guest comes from its element at 0 K, and any atom that it replaces returns to its own, so no compound limits their chemical potentials. The Fermi level is in the middle of HSE06's gap, and each method has its own lowest charge there. The elements have r²SCAN's structures and magnetic orders in each method, but for weak moments and moves worth under 0.05 eV, and any change that r²SCAN found in a larger supercell is added in each. Unless it's noted otherwise, the r²SCAN and rev-vdW-DF2 values are VASP's, shifted by our DFT code's difference from it on single points in r²SCAN. The HSE06 value comes from the same code and supercells as its levels, with no dispersion forces. The rev-vdW-DF2 value comes from single points in VASP on r²SCAN's structures and spins, at each charge within 0.5 eV of the lowest in r²SCAN. HSE06's and rev-vdW-DF2's formation energies haven't been checked against measurements. The charge in mid-gap is 0 in r²SCAN, 0 in HSE06, +1 in rev-vdW-DF2. HSE06's value rests on elemental Nb, and a hybrid is poorly suited to a metal with partly filled d bands.", "r²SCAN": {"program": "VASP, shifted towards our DFT code", "charge": 0, "energy_eV": 2.08}, "HSE06": {"program": "our DFT code", "charge": 0, "energy_eV": 2.06, "by_charge_with_fermi_level_at_valence_band_top_eV": {"+2": 0.86, "+1": 1.12, "0": 2.06}}, "rev-vdW-DF2": {"program": "VASP, shifted towards our DFT code", "charge": 1, "energy_eV": 2.51}, "agreement": {"on_the_sign": "they agree", "spread_eV": 0.45, "spread_as_percent_of_the_mean_size": 20}}, "explaining_quantities": {"about": "These are for the first supercell, and the charges that came out stable, except those whose energy is only an estimate. Each functional relaxes from the last one's structure, and stops once it's predicted to gain under 8 meV more (16 in r²SCAN, after its first step), so distances may be a few hundredths of an Å off its own minimum, or still the last one's. One k-point can split bonds that should be equal, by as much as 6% for a soft centre in a narrow gap, and so a splitting of that size doesn't show a real distortion. A guest's move off its site may be false too. Orbitals are Kohn–Sham ones at the supercell's one k-point, which misses the band edges, and count from that functional's own valence-band top with no correction for the cell's charge, so they aren't transition levels. The nearest atoms needn't all be bonded.", "host_band_edges_on_r²SCAN's_structure_with_the_mean_potentials_aligned": {"r²SCAN": {"valence_band_top_eV": 0.0, "conduction_band_bottom_eV": 1.94}, "HSE06": {"valence_band_top_eV": -0.29, "conduction_band_bottom_eV": 2.02}}, "host_static_permittivity_in_r²SCAN_principal_values": [10.0, 10.0, 10.0], "r²SCAN": {"moments_and_shares": "within VASP's atomic spheres", "nearest_atoms_of_the_replaced_atom_Å": {"P": [2.37, 2.37, 2.37, 2.37]}, "by_charge": {"+2": {"no_atom_moved_in_this_functional": true, "nearest_atoms_Å": {"P": [2.4, 2.4, 2.4, 2.4]}, "guest_off_its_site_Å": 0.03, "largest_move_of_a_host_atom_Å": 0.1, "the_cell's_moment_μB": 0, "highest_filled_orbital": {"eV": -0.66, "percent_on_the_guest": 2}, "lowest_empty_orbital": {"eV": 0.68, "percent_on_the_guest": 72}}, "+1": {"nearest_atoms_Å": {"P": [2.44, 2.44, 2.44, 2.44]}, "guest_off_its_site_Å": 0.01, "largest_move_of_a_host_atom_Å": 0.08, "the_cell's_moment_μB": 1, "moment_on_the_guest_μB": 0.68, "highest_filled_orbital": {"eV": 0.42, "percent_on_the_guest": 71}, "lowest_empty_orbital": {"eV": 0.94, "percent_on_the_guest": 80}}, "0": {"nearest_atoms_Å": {"P": [2.47, 2.47, 2.47, 2.47]}, "guest_off_its_site_Å": 0.01, "largest_move_of_a_host_atom_Å": 0.1, "the_cell's_moment_μB": 2, "moment_on_the_guest_μB": 1.29, "highest_filled_orbital": {"eV": 0.85, "percent_on_the_guest": 80}, "lowest_empty_orbital": {"eV": 2.05, "percent_on_the_guest": 54}}}}, "HSE06": {"moments_and_shares": "Hirshfeld's and Voronoi's, in our DFT code", "nearest_atoms_of_the_replaced_atom_Å": {"P": [2.37, 2.37, 2.37, 2.37]}, "by_charge": {"+2": {"nearest_atoms_Å": {"P": [2.4, 2.4, 2.4, 2.4]}, "guest_off_its_site_Å": 0.02, "largest_move_of_a_host_atom_Å": 0.1, "the_cell's_moment_μB": 0, "highest_filled_orbital": {"eV": -0.7, "percent_on_the_guest": 1}, "lowest_empty_orbital": {"eV": 1.18, "percent_on_the_guest": 52}}, "+1": {"nearest_atoms_Å": {"P": [2.42, 2.42, 2.42, 2.42]}, "guest_off_its_site_Å": 0.02, "largest_move_of_a_host_atom_Å": 0.07, "the_cell's_moment_μB": 1, "moment_on_the_guest_μB": 0.77, "highest_filled_orbital": {"eV": 0.24, "percent_on_the_guest": 48}, "lowest_empty_orbital": {"eV": 1.52, "percent_on_the_guest": 56}}, "0": {"nearest_atoms_Å": {"P": [2.45, 2.45, 2.45, 2.45]}, "guest_off_its_site_Å": 0.01, "largest_move_of_a_host_atom_Å": 0.08, "the_cell's_moment_μB": 2, "moment_on_the_guest_μB": 1.48, "highest_filled_orbital": {"eV": 0.68, "percent_on_the_guest": 55}, "lowest_empty_orbital": {"eV": 2.47, "percent_on_the_guest": 26}}}}, "DD-RSH-CAM": {"moments_and_shares": "Hirshfeld's and Voronoi's, in our DFT code", "nearest_atoms_of_the_replaced_atom_Å": {"P": [2.37, 2.37, 2.37, 2.37]}, "by_charge": {"+2": {"nearest_atoms_Å": {"P": [2.39, 2.39, 2.4, 2.4]}, "guest_off_its_site_Å": 0.01, "largest_move_of_a_host_atom_Å": 0.1, "the_cell's_moment_μB": 0, "highest_filled_orbital": {"eV": -0.7, "percent_on_the_guest": 1}, "lowest_empty_orbital": {"eV": 1.43, "percent_on_the_guest": 51}}, "+1": {"nearest_atoms_Å": {"P": [2.42, 2.42, 2.42, 2.42]}, "guest_off_its_site_Å": 0.02, "largest_move_of_a_host_atom_Å": 0.07, "the_cell's_moment_μB": 1, "moment_on_the_guest_μB": 0.78, "highest_filled_orbital": {"eV": 0.14, "percent_on_the_guest": 46}, "lowest_empty_orbital": {"eV": 1.73, "percent_on_the_guest": 55}}, "0": {"nearest_atoms_Å": {"P": [2.45, 2.45, 2.45, 2.45]}, "guest_off_its_site_Å": 0.01, "largest_move_of_a_host_atom_Å": 0.09, "the_cell's_moment_μB": 2, "moment_on_the_guest_μB": 1.5, "highest_filled_orbital": {"eV": 0.53, "percent_on_the_guest": 54}, "lowest_empty_orbital": {"eV": 2.67, "percent_on_the_guest": 24}}}}}, "structure": {"host": {"relaxed_in": "r²SCAN", "relaxed_by": "our DFT code", "cell": {"a": 5.473}, "sites": [["Ga", "1a", 0, 0, 0], ["Al", "3c", 0, 0.5, 0.5], ["P", "4e", 0.2502, 0.2502, 0.2502]], "starting_structure": "an ordered model of a disordered alloy, made by putting other elements into a structure from the Materials Project or the Crystallography Open Database and relaxing it with the learned potential PET-OMat"}, "defect_in_r²SCAN": {"supercell_vectors_Å": [[-5.473, -5.473, 5.473], [-5.473, 5.473, 5.473], [-5.473, 0.0, -10.945]], "the_16_nearest_atoms_from_the_guest_by_charge_Å": {"+2": [["P", 1.35, -1.41, -1.39], ["P", -1.36, -1.42, 1.38], ["P", 1.38, 1.38, 1.39], ["P", -1.37, 1.37, -1.41], ["Al", -2.75, 0.02, 2.75], ["Al", -2.77, 2.74, 0.02], ["Al", 2.78, 2.74, -0.04], ["Al", 2.76, 0.01, -2.77], ["Al", 2.78, -0.06, 2.75], ["Al", -2.75, -2.78, -0.06], ["Al", 2.76, -2.78, 0.04], ["Al", -2.77, -0.06, -2.77], ["Ga", -0.05, 2.77, 2.78], ["Ga", 0.05, 2.76, -2.8], ["Ga", 0.08, -2.8, 2.78], ["Ga", -0.07, -2.8, -2.8]], "+1": [["P", -1.39, 1.42, -1.42], ["P", 1.39, 1.43, 1.41], ["P", -1.38, -1.45, 1.41], ["P", 1.38, -1.44, -1.41], ["Al", -2.75, 0.02, 2.75], ["Al", 2.75, 0.02, -2.75], ["Al", 2.76, -0.03, 2.75], ["Al", -2.76, -0.03, -2.76], ["Al", -2.75, -2.77, -0.04], ["Al", 2.76, -2.77, 0.03], ["Al", -2.77, 2.76, 0.01], ["Al", 2.77, 2.76, -0.02], ["Ga", -0.02, 2.78, 2.78], ["Ga", 0.03, 2.77, -2.79], ["Ga", 0.04, -2.79, 2.77], ["Ga", -0.04, -2.79, -2.79]], "0": [["P", 1.43, 1.42, 1.42], ["P", -1.42, 1.42, -1.43], ["P", 1.42, -1.43, -1.42], ["P", -1.42, -1.44, 1.42], ["Al", -2.75, 0.0, 2.75], ["Al", 2.76, 0.0, -2.76], ["Al", 2.76, -0.01, 2.76], ["Ga", 0.0, 2.76, 2.76], ["Al", -2.76, 2.76, 0.0], ["Al", -2.75, -0.01, -2.76], ["Al", -2.75, -2.77, -0.01], ["Al", 2.76, -2.77, 0.0], ["Al", 2.76, 2.76, 0.0], ["Ga", 0.01, 2.76, -2.77], ["Ga", 0.01, -2.77, 2.76], ["Ga", 0.0, -2.77, -2.77]]}}}, "notes": {"on all the methods": ["Charges from +2 to −2 were calculated, in a supercell of 48 atoms whose images lie 9.5 Å apart. There, at one mean-value k-point, away from Γ, VASP relaxed 35 defect structures with PBEsol, and then, with r²SCAN, the best at each charge that the defect held. A relaxation stops, often at its first step in the second functional, once it is predicted to gain under 4 meV more in the first or 8 meV in the second (16 after its first step), and that gain is counted. One that runs out of steps may have up to 50 meV left. The size correction (after Kumagai and Oba) uses a static permittivity of 10.0. Of the structures in PBEsol, 16 began from random distortions, at charges of +2, +1, 0 and −1. Where PBEsol left other forms near the best there, the lowest few were relaxed in r²SCAN too. That stage found no clearly lower state that is counted.", "Only the nearest neighbours are listed, so longer bonds may be left out.", "Every value leaves out spin–orbit coupling, which in r²SCAN narrows the host's gap by 0.02 eV (1%).", "The host was relaxed with its symmetry kept. On a coarser k-mesh that both codes took, VASP's gap with the supercell's PAW files differs from our DFT code's in HSE06 by +0.003 eV (+0.1%), and in DD-RSH-CAM by +0.009 eV (+0.4%).", "DD-RSH-CAM's share of exact exchange comes from the electronic permittivity in r²SCAN, and wasn't made self-consistent. Fitted to the screening in the random-phase approximation on r²SCAN's bands, its inverse range is 1.24 Å⁻¹.", "The search can still miss a lower structure. In 91 settled defects of a random sample, twelve further random starting structures at each charge that they held lowered the least energy at some Fermi level by over 0.1 eV in 11, in r²SCAN's first supercell. The median of those falls was 0.4 eV (17% of the gap), and the largest 1.9 eV. Counting unstable charges too, 27 of 424 states fell by over 0.1 eV. This record's values include no such further random structures.", "To scale any error here, 0.1 eV is 4.3% of this crystal's gap in HSE06. The tests and other runs of ours that the methods' notes cite mostly used earlier builds of the programs."], "on r²SCAN": ["Aligned by the mean electrostatic potential, HSE06's valence-band top lies 0.29 eV below r²SCAN's, and its conduction-band bottom 0.08 eV above r²SCAN's, whose gap is 1.94 eV with the supercell's settings. Unless it is said below, a deep level stays put while those edges move, so its depth changes by that edge's shift.", "With r²SCAN, VASP also relaxed the states that are stable or nearly so in a larger supercell, of 96 atoms whose images lie 13.4 Å apart, and corrected them likewise. That changed their energies by −0.06 eV at +2, −0.04 eV at +1, −0.02 eV at 0 and −0.02 eV at −1. The results include those changes, while the structures and the relaxation that follows a capture are the first cell's. Any other charge takes the change of the nearest one that was repeated. Counting from the valence-band top, the first cell alone gave (+2/+1) at 0.39 eV; (+1/0) at 1.00 eV.", "No negative state was found to be stable in the gap (though the crossing (0/−1) lies only 0.13 eV inside the conduction band).", "At a charge of +2, it has 4 P at 2.40 Å, where Al had 4 P at 2.37 Å. At a charge of +1, with one unpaired electron and 80% of the atoms' spin on one Nb, it has 4 P at 2.44 Å, where Al had 4 P at 2.37 Å. At a charge of 0, with two unpaired electrons and 83% of the atoms' spin on one Nb, it has 4 P at 2.47 Å, where Al had 4 P at 2.37 Å.", "These energies put the crystal 3 meV per atom above its competing phases of other formulas, which is within the functional's error, so it is taken as level with them, which narrows the chemical potentials' range or fixes them.", "At a charge of +1 the defect can capture an electron from the conduction-band bottom, which frees 1.28 eV. The atoms then move, by 0.9 amu^½ Å in mass-weighted distance, and give 0.14 eV to phonons, so the emission peaks at 1.14 eV. Of that relaxation, 0.05 eV is the correction for the cell's size, mostly for the ions' polarisation beyond it. The motion and its forces are only those within the cell. By the forces that set off that motion, the phonons' mean energy is 43 meV, and so the Huang–Rhys factor is 3.2. That makes the band 0.18 eV wide at half its height in the cold, and 0.22 eV at 300 K. The two states' parabolas cross 2.4 eV up, which is the classical barrier to capture without light. Any error in HSE06's gap passes into these energies. Stiff modes rule the phonons' mean energy, so the Huang–Rhys factor is a lower bound. This isn't the light of a transition within Nb's own d or f shells, which wasn't calculated. In our tests of an earlier version of this method in GaN, emission peaks were 0.15 to 0.9 eV too low, or 4 to 26% of its gap.", "Where Nb has a partly filled d or f shell, its levels are less sure, since r²SCAN misplaces such a shell.", "The chemical potentials rest on energies at 0 K in r²SCAN, by our DFT code, of the elements, the host and any competing phases, each relaxed within its symmetry and searched for lower magnetic states in small cells. Those phases were picked from lists of known and predicted crystals by earlier calculations and learned potentials' estimates, so one may have been missed. Unmeasured cells that seem to be only the host with a little of the guest weren't counted.", "The formation energy depends only on the difference between the two chemical potentials, and other pairs may give the same."], "on HSE06": ["Our DFT code then relaxed the perfect cell and six of the defect's structures in HSE06, on the same lattice. The perfect cell's atoms hardly moved. The valence-band top and the gap of 2.31 eV are HSE06's by our DFT code for the crystal's own cell, whose atoms were relaxed likewise, but on a k-mesh and with its symmetry kept. That hardly changed the gap.", "At each structure's end our DFT code searched for a lower electronic state, with the net spin free. The atoms were held in that search, so it can miss a state that is lower only once they have moved. For the states that count it found none more than 0.03 eV lower.", "With r²SCAN, VASP also relaxed the states that are stable or nearly so in a larger supercell, of 96 atoms whose images lie 13.4 Å apart, and corrected them likewise. That changed their energies by −0.06 eV at +2, −0.04 eV at +1, −0.02 eV at 0 and −0.02 eV at −1. HSE06 wasn't run in that cell, and its energies at those charges are given the same changes. Any other charge takes the change of the nearest one that was repeated.", "As the Fermi level rises through the gap, the defect's charge goes from +2 to +1, then 0. (+2/+1) lies 0.26 eV above the valence-band top and 2.05 eV below the conduction-band bottom. (+1/0) lies 0.94 eV above the valence-band top and 1.37 eV below the conduction-band bottom. No negative state was found to be stable in the gap (though the crossing (0/−1) lies only 0.08 eV inside the conduction band).", "Counting from the valence-band top, the study from r²SCAN's energies, in the same gap, has (+2/+1) at 0.40 eV; (+1/0) at 1.02 eV.", "At a charge of +2, it has 4 P at 2.40 Å, where Al had 4 P at 2.37 Å. At a charge of +1, with one unpaired electron and 76% of the atoms' spin on one Nb, it has 4 P at 2.42 Å, where Al had 4 P at 2.37 Å. At a charge of 0, with two unpaired electrons and 74% of the atoms' spin on one Nb, it has 4 P at 2.45 Å, where Al had 4 P at 2.37 Å.", "The defect's own relaxation in HSE06 gained 0.00 eV at +2, 0.01 eV at +1, 0.01 eV at 0, 0.00 eV at −1 and 0.01 eV at −2.", "At a charge of +1 the defect can capture an electron from the conduction-band bottom, which frees 1.37 eV. The atoms then move, by 1.0 amu^½ Å in mass-weighted distance, and give 0.17 eV to phonons, so the emission peaks at 1.20 eV. Of that relaxation, 0.05 eV is the correction for the cell's size, mostly for the ions' polarisation beyond it. The motion and its forces are only those within the cell. By the forces that set off that motion, the phonons' mean energy is 45 meV, and so the Huang–Rhys factor is 3.7. That makes the band 0.20 eV wide at half its height in the cold, and 0.24 eV at 300 K. The two states' parabolas cross 2.2 eV up, which is the classical barrier to capture without light. Any error in HSE06's gap passes into these energies. Stiff modes rule the phonons' mean energy, so the Huang–Rhys factor is a lower bound. This isn't the light of a transition within Nb's own d or f shells, which wasn't calculated. This hybrid's light, as it's calculated here, wasn't checked against measurement.", "Where Nb has a partly filled d or f shell, its levels are less sure, since its starting structures and spins come from semilocal functionals, and a hybrid too can misplace such a shell. That near the valence-band top, and at so high a charge, (+2/+1) may not lie in the gap at all, given the error of the correction for the cell's size."], "on DD-RSH-CAM": ["Our DFT code then relaxed the perfect cell and six of the defect's structures in DD-RSH-CAM, on the same lattice. The perfect cell's atoms moved by up to 0.01 Å, which gained 0.01 eV, and the defect's structures were given the same moves beforehand. The valence-band top and the gap of 2.46 eV are DD-RSH-CAM's by our DFT code for the crystal's own cell, whose atoms were relaxed likewise, but on a k-mesh and with its symmetry kept. That widened the gap by 0.01 eV. DD-RSH-CAM's share of exact exchange falls from 100% at short range to 13% at long range, which is the inverse of the crystal's electronic permittivity, and is half way between at 0.4 Å.", "At each structure's end our DFT code searched for a lower electronic state, with the net spin free. The atoms were held in that search, so it can miss a state that is lower only once they have moved. For the states that count it found none more than 0.03 eV lower.", "With r²SCAN, VASP also relaxed the states that are stable or nearly so in a larger supercell, of 96 atoms whose images lie 13.4 Å apart, and corrected them likewise. That changed their energies by −0.06 eV at +2, −0.04 eV at +1, −0.02 eV at 0 and −0.02 eV at −1. DD-RSH-CAM wasn't run in that cell, and its energies at those charges are given the same changes. Any other charge takes the change of the nearest one that was repeated.", "As the Fermi level rises through the gap, the defect's charge goes from +2 to +1, then 0. (+2/+1) lies 0.34 eV above the valence-band top and 2.12 eV below the conduction-band bottom. (+1/0) lies 0.97 eV above the valence-band top and 1.49 eV below the conduction-band bottom. No negative state was found to be stable in the gap (though the crossing (0/−1) lies only 0.03 eV inside the conduction band).", "Counting from the valence-band top, the study from r²SCAN's energies, in HSE06's gap of 2.3 eV, has (+2/+1) at 0.40 eV; (+1/0) at 1.02 eV. That puts (+2/+1) 1.90 eV and (+1/0) 1.28 eV below HSE06's conduction-band bottom.", "At a charge of +2, it has 4 P at 2.40 Å, where Al had 4 P at 2.37 Å. At a charge of +1, with one unpaired electron and 78% of the atoms' spin on one Nb, it has 4 P at 2.42 Å, where Al had 4 P at 2.37 Å. At a charge of 0, with two unpaired electrons and 75% of the atoms' spin on one Nb, it has 4 P at 2.45 Å, where Al had 4 P at 2.37 Å.", "The defect's own relaxation in DD-RSH-CAM gained 0.00 eV at +2, 0.01 eV at +1, 0.00 eV at 0, 0.01 eV at −1 and 0.01 eV at −2.", "At a charge of +1 the defect can capture an electron from the conduction-band bottom, which frees 1.49 eV. The atoms then move, by 1.0 amu^½ Å in mass-weighted distance, and give 0.17 eV to phonons, so the emission peaks at 1.32 eV. Of that relaxation, 0.05 eV is the correction for the cell's size, mostly for the ions' polarisation beyond it. The motion and its forces are only those within the cell. By the forces that set off that motion, the phonons' mean energy is 45 meV, and so the Huang–Rhys factor is 3.8. That makes the band 0.21 eV wide at half its height in the cold, and 0.25 eV at 300 K. The two states' parabolas cross 2.5 eV up, which is the classical barrier to capture without light. Any error in DD-RSH-CAM's gap passes into these energies. Stiff modes rule the phonons' mean energy, so the Huang–Rhys factor is a lower bound. This isn't the light of a transition within Nb's own d or f shells, which wasn't calculated. This hybrid's light, as it's calculated here, wasn't checked against measurement.", "Where Nb has a partly filled d or f shell, its levels are less sure, since its starting structures and spins come from semilocal functionals, and a hybrid too can misplace such a shell."]}, "run_times": ["HSE06 single point, with a search for lower states, in our DFT code, 2 runs (48 atoms): 61 to 104 s each on 8 vCPUs (AMD EPYC, Intel Xeon).", "HSE06 relaxation, with a search for lower states, in our DFT code, 7 runs (48 atoms): 26 to 460 s each on 8 vCPUs (AMD EPYC, Intel Xeon).", "HSE06 band edges of the host in our DFT code (8 atoms): 6 s on 16 vCPUs (AMD EPYC).", "HSE06 relaxation of the host's own cell in our DFT code (8 atoms): 13 s on 8 vCPUs (AMD EPYC).", "HSE06 band edges of the host in our DFT code (8 atoms): 11 s on 8 vCPUs (AMD EPYC).", "DD-RSH-CAM single point, with a search for lower states, in our DFT code, 2 runs (48 atoms): 70 to 164 s each on 8 vCPUs (AMD EPYC, Intel Xeon).", "DD-RSH-CAM relaxation, with a search for lower states, in our DFT code, 7 runs (48 atoms): 40 to 841 s each on 8 vCPUs (AMD EPYC, Intel Xeon).", "DD-RSH-CAM band edges of the host in our DFT code (8 atoms): 5 s on 16 vCPUs (AMD EPYC).", "DD-RSH-CAM relaxation of the host's own cell in our DFT code (8 atoms): 17 s on 8 vCPUs (AMD EPYC).", "DD-RSH-CAM band edges of the host in our DFT code (8 atoms): 25 s on 8 vCPUs (Intel Xeon).", "HSE06 single point of a reference in our DFT code, 2 runs (1 atoms): 11 to 20 s each on 8 vCPUs (AMD EPYC).", "r²SCAN single point, with a search for lower states, in our DFT code, 4 runs (48 atoms): 26 to 84 s each on 8 vCPUs (AMD EPYC, Intel Xeon).", "r²SCAN single point of a reference in our DFT code, 2 runs (1 atoms): 4 to 7 s each on 8 vCPUs (AMD EPYC, Intel Xeon).", "G₀W₀ of the host in our DFT code (8 atoms): 7 s on 16 vCPUs (AMD EPYC).", "G₀W₀ of a doped supercell in our DFT code (48 atoms): 30 s on 16 vCPUs (AMD EPYC)."]}